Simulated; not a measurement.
{"material": "amorphous Sn₇₄Zn₁₇Ge₉ oxide", "family": "amorphous oxide semiconductors", "design": {"base": "Sn", "second": "Zn", "second_percent": 17, "third": "Ge", "third_percent": 9, "fourth": null, "fourth_percent": 0}, "nominal_atomic_percent": {"Ge": 3.18, "O": 64.66, "Sn": 26.15, "Zn": 6.01}, "method": "The learned potential PET-MAD-S 1.6 cooled 6 melts of about 100 atoms (starting temperature 3200 to 3700 K) at 71 to 82 K/ps, with its pressure corrected to DFT's, to 45% of their starting temperature, and then to 300 K in a few ps. r²SCAN+rVV10 then relaxed each glass's atoms and volume at 0 K. Springs kept the hot anions from pairing. So fast a quench leaves more disorder than a real glass has, and the composition may really crystallise or unmix. VASP then calculated the cells in r²SCAN+rVV10 at one k-point, without spin. A cell counts as relaxed if no force is over 0.15 eV/Å. A learned potential proposes how the ions follow a strain or a field, and directions in which it slides are pinned. That can leave one cell's modulus a fifth too high. The moduli are Voigt's averages, an upper bound. Neighbours are counted within 1.32 times the cation's usual distance to its three nearest anions, and their means are over the cations. The mean bond length averages each kind of bond's median. The formation energy is from the elements' crystals and molecules, whose runs had their own cutoff and k-meshes, with no correction. The electrons' responses are plain r²SCAN's. ε∞ is from our DFT code, by perturbation theory on a 3×3×3 mesh, with the cells as VASP had relaxed them. The ions' part of κ is VASP's, with Born charges from a finite field at one k-point. The spectrum is VASP's, of independent electrons on a 3×3×3 mesh, with the empty bands raised by HSE06's shift. Tauc's line is fitted where α is 30,000 to 200,000 per cm, and no gap is given where it ends well below the cells' lowest transitions. The index is at 633 nm, from our DFT code's ε∞, with that spectrum's dispersion.", "check_against_measurements": {"summary": "Against measurements on dense films and bulk glasses of oxides and oxynitrides, this method's mean error, and its root-mean-square error in a change, were: density 1% low and 5% (45 cases); Young's modulus 18% low and 21% (29 cases); index 1% high and 3% (34 cases); dielectric constant κ 3% low and 37% (76 cases); Tauc gap 13% low and 23% (31 cases, and 1 with no value). Over amorphous materials of all sorts, they were 1% high and 2% for 50 bond lengths, and 1% high and 13% for 53 coordination numbers. No formation energy or thermal conductivity was compared. Those cases had ε∞ from VASP's finite field at one k-point, so the index and κ with our DFT code's ε∞ haven't been compared with measurements.", "properties": {"density": {"bar": "met", "least_change_taken_as_resolved": "12%"}, "Young's modulus": {"bar": "missed, with an error in a change of 21% (23% among films), against a bar of 11% and 64% for predicting no change", "least_change_taken_as_resolved": "26%"}, "refractive index": {"bar": "missed, with an error in a change of 4.1% among films, against a bar of 3.5% and 19% for predicting no change", "least_change_taken_as_resolved": "7%"}, "dielectric constant κ": {"bar": "missed, with an error in a change of 37% (45% among films), against a bar of 15% and 90% for predicting no change", "least_change_taken_as_resolved": "57%"}, "mean bond length": {"bar": "missed, with an error in a change of 2.7% among films, against a bar of 2% and 22% for predicting no change", "least_change_taken_as_resolved": "4%"}, "mean coordination number": {"bar": "missed, with an error in a change of 13% (15% among films), against a bar of 10% and 69% for predicting no change", "least_change_taken_as_resolved": "17%"}}}, "density_g_per_cm3": {"mean": 6.253, "standard_error": 0.053, "cells": 6}, "youngs_modulus_gpa": {"mean": 105.37, "standard_error": 2.881, "cells": 6}, "refractive_index": {"mean": 2.102, "standard_error": 0.015, "cells": 4}, "static_dielectric_constant": {"mean": 14.73, "standard_error": 0.457, "cells": 4}, "mean_coordination": {"mean": 5.583, "standard_error": 0.038, "cells": 6}, "mean_bond_length_angstrom": {"mean": 2.042, "standard_error": 0.002, "cells": 6}, "formation_energy_ev_per_atom": {"mean": -1.71, "standard_error": 0.004, "cells": 6}, "reuss_lower_bound_on_youngs_modulus_gpa": 80.025, "neighbours": {"Ge": {"O": {"number": 4.684, "median_distance_angstrom": 1.82}}, "O": {"Ge": {"number": 0.231, "median_distance_angstrom": 1.82}, "Sn": {"number": 2.378, "median_distance_angstrom": 2.068}, "Zn": {"number": 0.443, "median_distance_angstrom": 2.017}}, "Sn": {"O": {"number": 5.885, "median_distance_angstrom": 2.068}}, "Zn": {"O": {"number": 4.75, "median_distance_angstrom": 2.017}}}, "notes_on_the_results": {"remarks": ["HSE06's highest filled and lowest empty levels at Γ, which may be a defect's, lie 2.16, 2.27, 2.49, 2.16 eV apart in the cells. It puts the six levels on each side of the gap 1.15 eV further apart, on average, than r²SCAN does.", "No Tauc gap is given, since the fitted line ends below the cells' lowest transitions.", "The cells' own indices are 2.107, 2.140, 2.067, 2.095, and those cells' mean density is 6.263 g/cm³."]}, "run_times": ["r²SCAN response to a field in our DFT code, 4 runs (99 atoms): 25 to 37 s each on one H100."]}